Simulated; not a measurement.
{"formula": "TeO2", "space_group": "P4_12_12", "property": "a dopant's or impurity's charge states, levels and formation energy", "of": {"defect": "Cu on Te's site"}, "series": ["Guests on Te's site in TeO2 (P4_12_12)", "Cu on Te's site in different crystals"], "results": {"r²SCAN": {"method": {"name": "r²SCAN supercell at one k-point, searched from several starting structures in PBEsol, corrected for its size, and set against HSE06's band edges", "program": "VASP 6.6.1 for the supercells and the alignment of the band edges, and our DFT code for the host's permittivities, gap in HSE06 and competing phases, with our own scripts for the search, the relaxations and the size correction", "known_error": "As it's run here, against 45 measured levels of 3d metals on a site (19 in Si or Ge), this method was 0.21 eV off on average, or 17% of the gap (101% at worst), and mostly too high, where guessing mid-gap is 24% off. Any that it didn't find in the gap (8) count as at its edge. That missed our pass mark, since it often mistook the change from one guest to another. As it's run here, 30 levels of 3d metals were 0.19 eV from measured ones on average, or 22% of their mean depth, and mostly too high. Any that it didn't find in the gap (1) count as at its edge. The tests of the method as it's run here weren't blind: the calculation, and our rules for which values count, were refined after results on those cases had been seen, though nothing was fitted to them. With earlier builds and no larger supercell, a blind test passed our mark on 28 levels of Ti to Cu, nearly all in tetrahedral semiconductors, whose depths were 0.18 eV from measured ones on average (21% of the mean depth), though both in gaps of over 3.5 eV were 0.8 eV too high. Formation energies were checked only for 8 interstitial 3d metals in Si, and were 0.43 eV (16%) from measured ones on average, and mostly too low.", "formation_energies": "They are VASP's, and aren't shifted to our DFT code's, since no repeat in that code gave one. Only one of the host's elements is set by our DFT code's formation energy of the host. VASP's PAW files here are lighter, and on 247 binary compounds such files' formation energies differed from our DFT code's by 2% on average, but by up to 0.6 eV an ion in oxides."}, "values": {"stable_charges": null, "transition_levels": null, "formation_energy_with_fermi_level_at_valence_band_top_eV": null, "formation_energy_with_fermi_level_in_mid_gap_eV": null}}, "HSE06": {"method": {"name": "HSE06 supercell at one k-point, with the atoms relaxed from where r²SCAN left them after a search in PBEsol, and also from where the other hybrid did, and corrected for its size", "program": "Our DFT code, after the semilocal runs in VASP 6.6.1, with our own scripts for the search, the relaxations and the size correction", "known_error": "As it's run here, against 45 measured levels of 3d metals on a site (19 in Si or Ge), this method was 0.18 eV off on average, or 16% of the gap (101% at worst), where guessing mid-gap is 24% off. Any that it didn't find in the gap (7) count as at its edge. That missed our pass mark, since it often mistook the change from one guest to another. As it's run here, 30 levels of 3d metals were 0.18 eV from measured ones on average, or 21% of their mean depth. Any that it didn't find in the gap (5) count as at its edge. The tests of the method as it's run here weren't blind: the calculation, and our rules for which values count, were refined after results on those cases had been seen, though nothing was fitted to them."}, "values": {"stable_charges": null, "transition_levels": null}}, "DD-RSH-CAM": {"method": {"name": "DD-RSH-CAM supercell at one k-point, with the atoms relaxed from where r²SCAN left them after a search in PBEsol, and corrected for its size", "program": "Our DFT code, after the semilocal runs in VASP 6.6.1, with our own scripts for the search, the relaxations and the size correction", "known_error": "As it's run here, against 42 measured levels of 3d metals on a site (19 in Si or Ge), this method was 0.23 eV off on average, or 19% of the gap (89% at worst), where guessing mid-gap is 24% off. Any that it didn't find in the gap (7) count as at its edge. That missed our pass mark, since it often mistook the change from one guest to another. It gave no value for 3 more. As it's run here, 27 levels of 3d metals were 0.44 eV from measured ones on average, or 51% of their mean depth. We count that as a miss. Any that it didn't find in the gap (7) count as at its edge. It gave no value for 3 more, which may be the harder ones. The tests of the method as it's run here weren't blind: the calculation, and our rules for which values count, were refined after results on those cases had been seen, though nothing was fitted to them."}, "values": {"stable_charges": null, "transition_levels": null}}}, "agreement": "No functional gave this defect settled charges or levels, so there are none to compare. At a charge of −1 their spins differ, with a net moment of 0 μB in r²SCAN, 2 μB in HSE06 and 2 μB in DD-RSH-CAM.", "explaining_quantities": {"about": "These are for the first supercell, and the charges that came out stable, except those whose energy is only an estimate. Each functional relaxes from the last one's structure, and stops once it's predicted to gain under 8 meV more (16 in r²SCAN, after its first step), so distances may be a few hundredths of an Å off its own minimum, or still the last one's. One k-point can split bonds that should be equal, by as much as 6% for a soft centre in a narrow gap, and so a splitting of that size doesn't show a real distortion. A guest's move off its site may be false too. Orbitals are Kohn–Sham ones at the supercell's one k-point, which misses the band edges, and count from that functional's own valence-band top with no correction for the cell's charge, so they aren't transition levels. The nearest atoms needn't all be bonded.", "host_band_edges_on_r²SCAN's_structure_with_the_mean_potentials_aligned": {"r²SCAN": {"valence_band_top_eV": 0.0, "conduction_band_bottom_eV": 3.41}, "HSE06": {"valence_band_top_eV": -0.56, "conduction_band_bottom_eV": 3.61}}, "r²SCAN": {"moments_and_shares": "within VASP's atomic spheres", "nearest_atoms_of_the_replaced_atom_Å": {"O": [1.88, 1.88, 2.12, 2.12]}, "by_charge": {"+2": {"is_settled": false, "nearest_atoms_Å": {"O": [1.87, 1.91, 1.92, 1.94]}, "guest_off_its_site_Å": 0.59, "largest_move_of_a_host_atom_Å": 2.71, "the_cell's_moment_μB": 1, "moment_on_the_guest_μB": -0.25, "highest_filled_orbital": {"eV": 0.16, "percent_on_the_guest": 2}, "lowest_empty_orbital": {"eV": 1.05, "percent_on_the_guest": 24}}, "-1": {"is_settled": false, "nearest_atoms_Å": {"O": [1.85, 1.85, 1.91, 1.91]}, "guest_off_its_site_Å": 0.62, "largest_move_of_a_host_atom_Å": 0.38, "the_cell's_moment_μB": 0, "highest_filled_orbital": {"eV": 0.24, "percent_on_the_guest": 10}, "lowest_empty_orbital": {"eV": 0.85, "percent_on_the_guest": 43}}, "-2": {"is_settled": false, "nearest_atoms_Å": {"O": [1.89, 1.89, 2.0, 2.0]}, "guest_off_its_site_Å": 0.58, "largest_move_of_a_host_atom_Å": 0.36, "the_cell's_moment_μB": 1, "moment_on_the_guest_μB": 0.65, "highest_filled_orbital": {"eV": 0.37, "percent_on_the_guest": 31}, "lowest_empty_orbital": {"eV": 1.76, "percent_on_the_guest": 68}}, "-3": {"is_settled": false, "nearest_atoms_Å": {"O": [1.89, 1.89, 2.2, 2.21]}, "guest_off_its_site_Å": 0.82, "largest_move_of_a_host_atom_Å": 0.39, "the_cell's_moment_μB": 0, "highest_filled_orbital": {"eV": 2.23, "percent_on_the_guest": 78}, "lowest_empty_orbital": {"eV": 3.35, "percent_on_the_guest": 1}}}}, "HSE06": {"moments_and_shares": "Hirshfeld's and Voronoi's, in our DFT code", "nearest_atoms_of_the_replaced_atom_Å": {"O": [1.87, 1.87, 2.11, 2.11]}, "by_charge": {"+2": {"is_settled": false, "nearest_atoms_Å": {"O": [1.89, 1.94, 1.94, 2.08]}, "guest_off_its_site_Å": 0.69, "largest_move_of_a_host_atom_Å": 2.78, "the_cell's_moment_μB": 1, "moment_on_the_guest_μB": -0.67, "highest_filled_orbital": {"eV": 0.16, "percent_on_the_guest": 1}, "lowest_empty_orbital": {"eV": 2.15, "percent_on_the_guest": 5}}, "-2": {"is_settled": false, "nearest_atoms_Å": {"O": [1.9, 1.9, 2.01, 2.01]}, "guest_off_its_site_Å": 0.49, "largest_move_of_a_host_atom_Å": 0.34, "the_cell's_moment_μB": 1, "moment_on_the_guest_μB": 0.76, "highest_filled_orbital": {"eV": 0.05, "percent_on_the_guest": 5}, "lowest_empty_orbital": {"eV": 3.26, "percent_on_the_guest": 67}}, "-3": {"is_settled": false, "nearest_atoms_Å": {"O": [1.91, 1.91, 2.26, 2.27]}, "guest_off_its_site_Å": 0.75, "largest_move_of_a_host_atom_Å": 0.41, "the_cell's_moment_μB": 0, "highest_filled_orbital": {"eV": 1.74, "percent_on_the_guest": 71}, "lowest_empty_orbital": {"eV": 4.14, "percent_on_the_guest": 0}}}}, "DD-RSH-CAM": {"moments_and_shares": "Hirshfeld's and Voronoi's, in our DFT code", "nearest_atoms_of_the_replaced_atom_Å": {"O": [1.85, 1.85, 2.09, 2.09]}, "by_charge": {"+2": {"is_settled": false, "nearest_atoms_Å": {"O": [1.89, 1.92, 1.95, 2.17]}, "guest_off_its_site_Å": 0.75, "largest_move_of_a_host_atom_Å": 2.79, "the_cell's_moment_μB": 1, "moment_on_the_guest_μB": -0.86, "highest_filled_orbital": {"eV": 0.12, "percent_on_the_guest": 0}, "lowest_empty_orbital": {"eV": 3.6, "percent_on_the_guest": 4}}, "-2": {"is_settled": false, "nearest_atoms_Å": {"O": [1.9, 1.9, 2.0, 2.0]}, "guest_off_its_site_Å": 0.41, "largest_move_of_a_host_atom_Å": 0.33, "the_cell's_moment_μB": 1, "moment_on_the_guest_μB": 0.89, "highest_filled_orbital": {"eV": -0.08, "percent_on_the_guest": 1}, "lowest_empty_orbital": {"eV": 4.97, "percent_on_the_guest": 0}}, "-3": {"is_settled": false, "nearest_atoms_Å": {"O": [1.93, 1.93, 2.27, 2.28]}, "guest_off_its_site_Å": 0.62, "largest_move_of_a_host_atom_Å": 0.43, "the_cell's_moment_μB": 0, "highest_filled_orbital": {"eV": 1.08, "percent_on_the_guest": 67}, "lowest_empty_orbital": {"eV": 4.92, "percent_on_the_guest": 0}}}}}, "structure": {"host": {"relaxed_in": "r²SCAN", "relaxed_by": "our DFT code", "cell": {"a": 4.844, "c": 7.703}, "sites": [["Te", "4a", 0.0299, 0.0299, 0], ["O", "8b", 0.1388, 0.2619, 0.1841]], "starting_structure": "a measured one from the Crystallography Open Database"}, "defect_in_r²SCAN": {"supercell_vectors_Å": [[-9.689, 0.0, 0.0], [0.0, -9.689, 0.0], [-4.844, -4.844, 7.703]], "the_16_nearest_atoms_from_the_guest_by_charge_Å": {"+2, not settled": [["O", -0.87, 1.6, -0.43], ["O", 0.38, 0.88, 1.65], ["O", 1.4, -1.12, 0.69], ["O", -0.4, -0.84, -1.7], ["O", 0.03, 2.09, 1.75], ["O", -1.19, -3.01, 0.01], ["Te", -0.04, 0.15, -3.3], ["O", -1.48, -0.48, 2.97], ["O", -3.16, -1.06, 0.97], ["Te", -2.22, 2.31, -1.52], ["Te", 2.04, -2.04, 2.23], ["Te", -2.37, -2.44, -1.35], ["O", -1.81, 1.28, -3.05], ["Te", 2.53, -2.41, -1.43], ["O", -3.59, 0.8, -0.93], ["Te", 2.63, 2.62, -1.43]], "-1, not settled": [["O", 0.58, 0.03, -1.76], ["O", 0.03, 0.58, 1.76], ["O", -1.51, 1.1, -0.4], ["O", 1.1, -1.51, 0.4], ["Te", 1.86, 1.58, -1.99], ["Te", 1.58, 1.86, 2.0], ["O", 2.97, 0.98, -0.57], ["O", 0.99, 2.98, 0.58], ["O", -1.25, -1.97, -2.52], ["O", -1.97, -1.25, 2.53], ["Te", -2.67, 1.62, -1.8], ["Te", 1.62, -2.67, 1.81], ["Te", -0.72, -0.76, -3.87], ["Te", -0.76, -0.72, 3.88], ["O", -1.18, 2.99, -2.43], ["O", 2.99, -1.19, 2.44]], "-2, not settled": [["O", 0.07, 0.68, 1.77], ["O", 0.68, 0.07, -1.77], ["O", -1.61, 1.09, -0.45], ["O", 1.09, -1.61, 0.44], ["Te", 1.57, 1.87, 1.99], ["Te", 1.88, 1.57, -2.0], ["O", 1.02, 3.02, 0.57], ["O", 3.03, 1.02, -0.58], ["O", -1.94, -1.2, 2.54], ["O", -1.19, -1.94, -2.54], ["Te", 1.65, -2.73, 1.82], ["Te", -2.73, 1.65, -1.83], ["Te", -0.7, -0.7, 3.88], ["Te", -0.7, -0.7, -3.88], ["O", 0.54, -2.29, 3.28], ["O", -2.29, 0.54, -3.28]], "-3, not settled": [["O", -0.15, 0.6, 1.78], ["O", 0.6, -0.15, -1.78], ["O", 0.99, -1.91, 0.46], ["O", -1.92, 1.0, -0.46], ["Te", 1.38, 1.7, 1.98], ["Te", 1.7, 1.38, -1.99], ["O", 2.95, 0.91, -0.61], ["O", 0.9, 2.95, 0.61], ["O", -2.13, -1.35, 2.55], ["O", -1.35, -2.12, -2.55], ["Te", 1.5, -2.99, 1.86], ["Te", -2.99, 1.51, -1.86], ["O", 2.83, -1.36, 2.44], ["O", -1.36, 2.84, -2.45], ["Te", -0.86, -0.86, 3.87], ["Te", -0.86, -0.85, -3.87]]}}}, "notes": {"on all the methods": ["Charges from +3 to −3 were calculated, in a supercell of 48 atoms whose images lie 9.7 Å apart. There, at one mean-value k-point, away from Γ, VASP relaxed 43 defect structures with PBEsol, and then, with r²SCAN, the best at each charge that the defect held. A relaxation stops, often at its first step in the second functional, once it is predicted to gain under 4 meV more in the first or 8 meV in the second (16 after its first step), and that gain is counted. One that runs out of steps may have up to 50 meV left. The size correction (after Kumagai and Oba) uses a static permittivity of 19 to 24 by axis.", "Only the nearest neighbours are listed, so longer bonds may be left out.", "Every value leaves out spin–orbit coupling, which in r²SCAN narrows the host's gap by 0.09 eV (3%).", "The host was relaxed with its symmetry kept. On a coarser k-mesh that both codes took, VASP's gap with the supercell's PAW files differs from our DFT code's in HSE06 by +0.014 eV (+0.3%), and in DD-RSH-CAM by −0.061 eV (−1.2%). The conduction-band bottom is set by our DFT code's gap, so depths below it from VASP's cells would change by as much against VASP's own.", "DD-RSH-CAM's share of exact exchange comes from the electronic permittivity in r²SCAN, and wasn't made self-consistent. Fitted to the screening in the random-phase approximation on r²SCAN's bands, its inverse range is 1.34 Å⁻¹.", "The search can miss a lower structure. In the quickest 59 settled defects of a random sample, twelve further random starting structures at each charge that they held lowered the least energy at some Fermi level by over 0.1 eV in 8, in r²SCAN's first supercell, and by up to 1.3 eV (26% of that gap). This record's search had no such random structures.", "To scale any error here, 0.1 eV is 2.4% of this crystal's gap in HSE06. The tests and other runs of ours that the methods' notes cite mostly used earlier builds of the programs."], "on r²SCAN": ["The band edges are HSE06's, by our DFT code, 4.2 eV apart, with the top placed by VASP. Aligned by the mean electrostatic potential, HSE06's valence-band top lies 0.56 eV below r²SCAN's, and its conduction-band bottom 0.20 eV above r²SCAN's, whose gap is 3.41 eV with the supercell's settings. Unless it is said below, a deep level stays put while those edges move, so its depth changes by that edge's shift.", "The defect's levels aren't settled, since at a charge of +3 a rearrangement reached the far half of the cell. Started from the same rearrangement, the perfect supercell gains nothing that matters in PBEsol, so the rearrangement is the defect's own, and reaches too far for this cell.", "The study goes on without counting those runs of the defect, so none of the numbers below is settled. That leaves no calculated state at a charge of +3, though one there may be stable. It may lie far lower, so any formation energy below may be far too high, and any charge beyond those that were calculated is a guess. As the Fermi level rises through the gap, the defect's charge goes from +2 to −1, then −2, then −3. (+2/−1) lies 0.98 eV above the valence-band top and 3.19 eV below the conduction-band bottom. It takes more than one electron at once (negative U), and there the charge +1 lies 0.29 eV higher and 0 lies 0.04 eV higher. (−1/−2) lies 1.14 eV above the valence-band top and 3.03 eV below the conduction-band bottom. (−2/−3) lies 3.06 eV above the valence-band top and 1.10 eV below the conduction-band bottom.", "At a charge of −3, it has 4 O at 1.89 to 2.21 Å, where Te had 4 O at 1.88 to 2.13 Å, and lies 0.8 Å off the site. At a charge of −2, with one unpaired electron and 67% of the atoms' spin on one Cu, it has 4 O at 1.89 to 2.00 Å, where Te had 4 O at 1.88 to 2.13 Å, and lies 0.6 Å off the site. At a charge of −1, it has 4 O at 1.85 to 1.91 Å, where Te had 4 O at 1.88 to 2.13 Å, and lies 0.6 Å off the site. At a charge of +2, with one unpaired electron and 85% of the atoms' spin on two O and one Cu, it has 4 O at 1.87 to 1.94 Å, where Te had 4 O at 1.88 to 2.13 Å (of which 1 O is now 2.73 Å away), and lies 0.6 Å off the site, and one O atom has moved 2.7 Å off its site, and two O have formed a bond of 1.27 Å.", "Formation energy, not settled: 1.61 eV with the Fermi level in mid-gap (1.71 eV at the valence-band top and −3.66 eV at the conduction-band bottom), with chemical potentials of zero.", "At a charge of +2 the defect can capture an electron from the conduction-band bottom, which frees 2.90 eV. Its luminescence isn't settled, since its levels aren't, so these numbers are only for information. The atoms then move, by 4.1 amu^½ Å in mass-weighted distance, and give 0.99 eV to phonons, so the emission peaks at 1.91 eV. Of that relaxation, 0.25 eV is the correction for the cell's size, mostly for the ions' polarisation beyond it. The motion and its forces are only those within the cell. By the forces that set off that motion, the phonons' mean energy is 68 meV, and so the Huang–Rhys factor is 15. That makes the band 0.61 eV wide at half its height in the cold, and 0.65 eV at 300 K. The two states' parabolas cross 0.93 eV up, which is the classical barrier to capture without light. Any error in HSE06's gap passes into these energies. This capture is at the level (+2/+1), 1.27 eV above the valence-band top and 2.90 eV below the conduction-band bottom. That isn't among the levels above, since the state at a charge of +1 misses being stable by 0.29 eV where it comes nearest. In that state, it has 4 O at 1.87 to 2.02 Å, where Te had 4 O at 1.88 to 2.13 Å (of which 1 O is now 2.78 Å away), and lies 0.5 Å off the site, and one O atom has moved 2.8 Å off its site, and two O have formed a bond of 1.38 Å.", "At a charge of +3 at least one starting structure didn't settle, or moved atoms too far out for this cell, and is left out. Where Cu has a partly filled d or f shell, its levels are less sure, since r²SCAN misplaces such a shell.", "These further numbers aren't settled. A state at a charge of +3 isn't counted, since a rearrangement reached the far half of the cell. If it is counted, then by r²SCAN's own states, at +3, +2, +1, 0, −1, −2 and −3, (+3/+2) lies 0.29 eV above the valence-band top.", "The formation energies count from the elements at 0 K, and not from a real growth, since a compound that limits that is held out so that predictions can be checked on it. So they don't tell how readily the defect forms, and may be below zero."], "on HSE06": ["The defect's levels aren't settled, since at a charge of +3 a rearrangement reached the far half of the cell. Started from the same rearrangement, the perfect supercell gains nothing that matters in PBEsol, so the rearrangement is the defect's own, and reaches too far for this cell. The study goes on without counting those runs of the defect, so none of the numbers below is settled. That leaves no calculated state at a charge of +3, though one there may be stable. It may lie far lower, so any formation energy below may be far too high, and any charge beyond those that were calculated is a guess.", "Our DFT code then relaxed the perfect cell and nine of the defect's structures in HSE06, on the same lattice. The perfect cell's atoms moved by up to 0.02 Å, which gained 0.09 eV, and the defect's structures were given the same moves beforehand. The valence-band top and the gap of 4.20 eV are HSE06's by our DFT code for the crystal's own cell, whose atoms were relaxed likewise, but on a k-mesh and with its symmetry kept. That widened the gap by 0.03 eV.", "At each structure's end our DFT code searched for a lower electronic state, with the net spin free. The atoms were held in that search, so it can miss a state that is lower only once they have moved. At a charge of +1 the state that counts is that search's, with opposed moments and no net spin, and lies 0.69 eV below the state with no net spin from which the search began, which is part of its gain on relaxing.", "At a charge of −1 the defect was also relaxed from the structure and spin that it has in DD-RSH-CAM, which gave the state that counts, whose gain on relaxing is from there.", "As the Fermi level rises through the gap, the defect's charge goes from +2 to −2, then −3. (+2/−2) lies 0.91 eV above the valence-band top and 3.29 eV below the conduction-band bottom. It takes more than one electron at once (negative U), and there the charge +1 lies 0.01 eV higher, 0 lies 0.67 eV higher and −1 lies 0.31 eV higher. (−2/−3) lies 3.19 eV above the valence-band top and 1.01 eV below the conduction-band bottom.", "Counting from the valence-band top, the study from r²SCAN's energies, in HSE06's gap of 4.17 eV on r²SCAN's structure, has (+2/−1) at 0.98 eV; (−1/−2) at 1.14 eV; (−2/−3) at 3.06 eV.", "At a charge of −3, it has 4 O at 1.91 to 2.27 Å, where Te had 4 O at 1.87 to 2.12 Å, and lies 0.8 Å off the site. At a charge of −2, with one unpaired electron and 76% of the atoms' spin on one Cu, it has 4 O at 1.90 to 2.01 Å, where Te had 4 O at 1.87 to 2.12 Å, and lies 0.5 Å off the site. At a charge of +2, with one unpaired electron and 90% of the atoms' spin on two O and one Cu, it has 4 O at 1.89 to 2.08 Å, where Te had 4 O at 1.87 to 2.12 Å (of which 1 O is now 2.83 Å away), and lies 0.7 Å off the site, and one O atom has moved 2.8 Å off its site, and two O have formed a bond of 1.20 Å.", "The defect's own relaxation in HSE06 gained 0.20 eV at +2, 0.73 eV at +1, 0.24 eV at 0, 0.03 eV at −1, 0.05 eV at −2 and 0.06 eV at −3.", "At a charge of −3 the defect can capture a hole from the valence-band top, which frees 3.19 eV. Its luminescence isn't settled, since its levels aren't, so these numbers are only for information. The atoms then move, by 3.3 amu^½ Å in mass-weighted distance, and give 1.12 eV to phonons, so the emission peaks at 2.07 eV. Of that relaxation, 0.35 eV is the correction for the cell's size, mostly for the ions' polarisation beyond it. The motion and its forces are only those within the cell. By the forces that set off that motion, the phonons' mean energy is 53 meV, and so the Huang–Rhys factor is 21. That makes the band 0.57 eV wide at half its height in the cold, and 0.65 eV at 300 K. The two states' parabolas cross 0.96 eV up, which is the classical barrier to capture without light. Any error in HSE06's gap passes into these energies.", "At a charge of +3 at least one starting structure didn't settle, or moved atoms too far out for this cell, and is left out. Where Cu has a partly filled d or f shell, its levels are less sure, since its starting structures and spins come from semilocal functionals, and a hybrid too can misplace such a shell.", "These further numbers aren't settled. A state at a charge of +3 isn't counted, since a rearrangement reached the far half of the cell before the hybrid's own relaxation. If it is counted, then by HSE06's own states, at +3, +2, +1, 0, −1, −2 and −3, (+3/+2) lies 0.19 eV above the valence-band top."], "on DD-RSH-CAM": ["The defect's levels aren't settled, since at a charge of +3 a rearrangement reached the far half of the cell. Started from the same rearrangement, the perfect supercell gains nothing that matters in PBEsol, so the rearrangement is the defect's own, and reaches too far for this cell. The study goes on without counting those runs of the defect, so none of the numbers below is settled. That leaves no calculated state at a charge of +3, though one there may be stable. It may lie far lower, so any formation energy below may be far too high, and any charge beyond those that were calculated is a guess.", "Our DFT code then relaxed the perfect cell and eight of the defect's structures in DD-RSH-CAM, on the same lattice. The perfect cell's atoms moved by up to 0.05 Å, which gained 0.74 eV, and the defect's structures were given the same moves beforehand. The valence-band top and the gap of 4.97 eV are DD-RSH-CAM's by our DFT code for the crystal's own cell, whose atoms were relaxed likewise, but on a k-mesh and with its symmetry kept. That widened the gap by 0.08 eV. DD-RSH-CAM's share of exact exchange falls from 100% at short range to 20% at long range, which is the inverse of the crystal's electronic permittivity, and is half way between at 0.4 Å.", "At each structure's end our DFT code searched for a lower electronic state, with the net spin free. The atoms were held in that search, so it can miss a state that is lower only once they have moved. At a charge of +1 the state that counts is that search's, with opposed moments and no net spin, and lies 2.20 eV below the state with no net spin from which the search began, which is part of its gain on relaxing. At a charge of −1 the state that counts is that search's, with two unpaired electrons, and lies 1.62 eV below the state with no net spin from which the search began, which is part of its gain on relaxing.", "As the Fermi level rises through the gap, the defect's charge goes from +2 to −2, then −3. (+2/−2) lies 1.37 eV above the valence-band top and 3.60 eV below the conduction-band bottom. It takes more than one electron at once (negative U), and there the charge +1 lies 0.12 eV higher, 0 lies 0.80 eV higher and −1 lies 0.39 eV higher. (−2/−3) lies 4.73 eV above the valence-band top and 0.24 eV below the conduction-band bottom.", "Counting from the valence-band top, the study from r²SCAN's energies, in HSE06's gap of 4.2 eV, has (+2/−1) at 0.98 eV; (−1/−2) at 1.14 eV; (−2/−3) at 3.06 eV. That puts (+2/−1) 3.19 eV, (−1/−2) 3.03 eV and (−2/−3) 1.10 eV below HSE06's conduction-band bottom.", "At a charge of −3, it has 4 O at 1.93 to 2.28 Å, where Te had 4 O at 1.85 to 2.10 Å, and lies 0.6 Å off the site. At a charge of −2, with one unpaired electron and 89% of the atoms' spin on one Cu, it has 4 O at 1.90 to 2.00 Å, where Te had 4 O at 1.85 to 2.10 Å, and lies 0.4 Å off the site. At a charge of +2, with one unpaired electron and 95% of the atoms' spin on two O and one Cu, it has 4 O at 1.89 to 2.17 Å, where Te had 4 O at 1.85 to 2.10 Å (of which 1 O is now 2.90 Å away), and lies 0.7 Å off the site, and one O atom has moved 2.8 Å off its site, and two O have formed a bond of 1.17 Å.", "The defect's own relaxation in DD-RSH-CAM gained 0.63 eV at +2, 2.37 eV at +1, 0.92 eV at 0, 1.70 eV at −1, 0.13 eV at −2 and 0.19 eV at −3.", "At a charge of +2 the defect can capture an electron from the conduction-band bottom, which frees 3.47 eV. Its luminescence isn't settled, since its levels aren't, so these numbers are only for information. The atoms then move, by 4.4 amu^½ Å in mass-weighted distance, and give 1.69 eV to phonons, so the emission peaks at 1.78 eV. Of that relaxation, 0.35 eV is the correction for the cell's size, mostly for the ions' polarisation beyond it. The motion and its forces are only those within the cell. By the forces that set off that motion, the phonons' mean energy is 119 meV, and so the Huang–Rhys factor is 14. That makes the band 1.06 eV wide at half its height in the cold, and 1.07 eV at 300 K. The two states' parabolas cross 0.47 eV up, which is the classical barrier to capture without light. Any error in DD-RSH-CAM's gap passes into these energies. This capture is at the level (+2/+1), 1.50 eV above the valence-band top and 3.47 eV below the conduction-band bottom. That isn't among the levels above, since the state at a charge of +1 misses being stable by 0.12 eV where it comes nearest. In that state, it has 4 O at 1.91 to 2.01 Å, where Te had 4 O at 1.85 to 2.10 Å (of which 1 O is now 2.80 Å away), and lies 0.6 Å off the site, and one O atom has moved 2.8 Å off its site, and two O have formed a bond of 1.28 Å.", "At a charge of +3 at least one starting structure didn't settle, or moved atoms too far out for this cell, and is left out. Where Cu has a partly filled d or f shell, its levels are less sure, since its starting structures and spins come from semilocal functionals, and a hybrid too can misplace such a shell. That near the conduction-band bottom, and at so high a charge, (−2/−3) may not lie in the gap at all, given the error of the correction for the cell's size.", "These further numbers aren't settled. A state at a charge of +3 isn't counted, since a rearrangement reached the far half of the cell before the hybrid's own relaxation. If it is counted, then by DD-RSH-CAM's own states, at +3, +2, +1, 0, −1, −2 and −3, the uncounted state at a charge of +3 misses being stable by 0.76 eV."]}, "run_times": ["HSE06 single point, with a search for lower states, in our DFT code, 2 runs (48 atoms): 151 to 314 s each on 8 vCPUs (AMD EPYC, Intel Xeon).", "HSE06 relaxation, with a search for lower states, in our DFT code, 10 runs (48 atoms): 140 to 2,445 s each on 8 vCPUs (AMD EPYC, Intel Xeon).", "HSE06 band edges of the host in our DFT code (12 atoms): 13 s on 16 vCPUs (AMD EPYC).", "HSE06 relaxation of the host's own cell in our DFT code (12 atoms): 64 s on 8 vCPUs (Intel Xeon).", "HSE06 band edges of the host in our DFT code (12 atoms): 73 s on 8 vCPUs (Intel Xeon).", "DD-RSH-CAM single point, with a search for lower states, in our DFT code, 2 runs (48 atoms): 201 to 1,359 s each on 8 vCPUs (AMD EPYC, Intel Xeon).", "DD-RSH-CAM relaxation, with a search for lower states, in our DFT code, 10 runs (48 atoms): 189 to 9,800 s each on 8 vCPUs (AMD EPYC, Intel Xeon).", "DD-RSH-CAM band edges of the host in our DFT code (12 atoms): 32 s on 16 vCPUs (AMD EPYC).", "DD-RSH-CAM relaxation of the host's own cell in our DFT code (12 atoms): 380 s on 8 vCPUs (Intel Xeon).", "DD-RSH-CAM band edges of the host in our DFT code (12 atoms): 66 s on 8 vCPUs (AMD EPYC)."]}